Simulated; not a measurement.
{"formula": "AgCuScF6", "space_group": "C2/c", "property": "electric field gradients and quadrupole couplings", "method": {"name": "r²SCAN+U (U = 3 eV on Cu)", "program": "dft", "known_error": "In our tests on 74 crystals, none a known magnet or with a U, 83 quadrupole couplings lay typically 10% from the measured ones, but small ones can be far off, and in four salts with nearly degenerate d orbitals Fe's Mössbauer splittings were mostly 1.6 to 3 times too large."}, "notes": ["The gradients are for atoms at rest. Vzz is the tensor's principal value of largest size. A coupling is the size of eQVzz/h, for the isotope's tabulated quadrupole moment Q (Stone, IAEA, INDC(NDS)-0833, 2021). A site's number counts its element's sites in the structure's order.", "The gradients are those of the magnetic state, whose order, uneven filling of the orbitals or slight distortion can give a site a gradient or an asymmetry that the structure's symmetry forbids. Where it makes a site's atoms differ, the largest is given. An NQR line leaves out the hyperfine field of that order, which would split it.", "The remaining notes are on the crystal's structure and ground state.", "In our tests on five chlorides and bromides, the gap in r²SCAN with a U was up to 1.5 eV too narrow. We have tested no fluoride, whose gap may be several eV too narrow.", "r²SCAN+U can choose the wrong magnetic order, or give one to a crystal that really has none.", "Where Cu is beyond divalent, the gap and the moments can be false: r²SCAN with a U gave both to LaCuO₃, whose films are paramagnetic metals (Wang et al., arXiv:2504.07369, 2025).", "With a U, an order of the d orbitals can distort a crystal far more than it really does."], "caution": "Some of these results are doubtful; see the notes after them.", "structure": {"cell": {"a": 5.584, "b": 9.162, "c": 10.094, "beta": 91.2}, "sites": [["Ag", "4a", 0, 0, 0], ["Cu", "4e", 0, 0.3329, 0.25], ["Sc", "4e", 0, 0.6706, 0.25], ["F", "8f", 0.128, 0.4924, 0.3548], ["F", "8f", 0.1615, 0.1872, 0.868], ["F", "8f", 0.1825, 0.1864, 0.3473]], "relaxed_in": "r²SCAN+U (U = 3 eV on Cu)", "starting_structure": "a calculated one from the Alexandria database"}, "values": {"sites": {"Ag": {"Vzz_1e21_V_per_m2": -4.71, "asymmetry": 0.06}, "Cu": {"Vzz_1e21_V_per_m2": -25.1, "asymmetry": 0.05, "Vzz_axis": "at 87° to its shortest bond (to F)", "isotope": "63Cu", "quadrupole_coupling_size_MHz": 134, "highest_NQR_line_MHz": 66.8}, "Sc": {"Vzz_1e21_V_per_m2": 2.5, "asymmetry": 0.06, "isotope": "45Sc", "quadrupole_coupling_size_MHz": 13.3, "highest_NQR_line_MHz": 2.85}, "F1": {"Vzz_1e21_V_per_m2": 6.45, "asymmetry": 0.76}, "F2": {"Vzz_1e21_V_per_m2": -3.72, "asymmetry": 0.72}, "F3": {"Vzz_1e21_V_per_m2": 6.49, "asymmetry": 0.95}}}, "ground_state": {"method": "r²SCAN+U", "program": "dft", "energy_above_hull_meV_per_atom": 56, "magnetic_order": "ferromagnetic", "kind_of_order_is_decided_in_this_method": false}, "notes_on_the_results": {"notes": ["By Löwdin's projections, Cu's d orbitals hold 9.16 electrons, and dxy + dx²−y² − (dxz + dyz)/2 − dz² is −0.78, with z along the axis of Vzz. These counts move charge from anions to cations, so they compare only between sites with like neighbours, and to about 0.03 electron. A positive imbalance makes Vzz more positive, but uneven p orbitals, which aren't counted, often outweigh it.", "Where the asymmetry is near 1, Vzz's sign and axis say little.", "The remaining notes are on the crystal's structure and ground state.", "The crystal's relaxation began in space group P-31c with 18 atoms in the primitive cell, and didn't keep that symmetry.", "The magnetic order is undecided, since the lowest states are too close to rank with confidence.", "The electrons with a U may settle in several states, and this is the lowest that a search found in this cell."]}, "run_times": {"this_property": ["r²SCAN+U single point with electric field gradients (18 atoms, 168 k-points, spin-polarised): 28 s on 16 vCPUs (AMD EPYC).", "r²SCAN+U single point (18 atoms, 168 k-points, spin-polarised): 38 s on 16 vCPUs (AMD EPYC).", "Together these used 18 vCPU-minutes."]}}